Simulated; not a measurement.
{"material": "amorphous Zr₀.₇Al₀.₃O₁.₈₅ on GaN", "family": "amorphous insulators on GaN and silicon carbide", "design": {"channel": "GaN", "host": "Zr", "guest": "Al", "share": 0.3, "nitrogen": 0}, "what": "one periodic stack of amorphous Zr₀.₇Al₀.₃O₁.₈₅ and GaN(0001), with two interfaces", "formula": "Al12Ga120Zr28H18N120O83", "method": "Quenched from the melt with the learned potential PET-MAD, and partly relaxed in r²SCAN with the channel's inner planes held. The barriers use this stack's line-up, HSE06 edges for the channel, and dielectric-dependent PBE0 edges for the vibrating glass. The channel is two mirrored halves, whose backs are capped with hydrogen and face each other across a gap.", "check_against_measurements": {"summary": "Barriers for holes were compared with 18 photoemission values from three groups, mostly of simple oxides on GaN. A change of insulator within one group's values was 0.63 eV off, against 1.03 eV for predicting no change, but among the metal oxides alone it was hardly better than predicting no change. Barriers for electrons failed the same check (1.6 eV off, no better than no change), and oxynitrides, the interface's own dipole and the other properties are unchecked.", "properties": {"barrier for holes": {"bar": "missed, with an error in a change of 0.63 eV, where 0.5 was allowed and predicting no change gives 1.03", "least_change_taken_as_resolved": "0.65 eV"}}, "failed": {"barrier for electrons": "an error in a change of 1.63 eV, against a bar of 0.50 and 1.60 for predicting no change"}}, "caveats": ["The hybrid's gaps of these glasses can miss those of real films by about 2 eV either way. Silica's is 9.9 eV against a measured 8.9 (Afanas'ev and Stesmans, 2000), and MgO's barriers on GaN are 2.3 eV for holes and 0.1 for electrons, against a measured 1.2 and 2.8 (Supardan and colleagues, 2019)."], "caution": "Some of these results are doubtful; see the notes after them.", "against_photoemission": "This very pair wasn't compared. In the check's ZrO₂ on GaN, the insulator's conduction edge over the channel's valence edge is 0.32 eV below one group's measured value, and the barrier for holes is 0.75 eV above one group's measured value. This design may miss by another amount.", "quench_ps": 13.8, "barriers_ev": {"electrons": 1.315, "holes": 1.562}, "r2scan_gap_at_one_k_point_ev": 2.336, "largest_force_left_ev_angstrom": 0.115, "structure_from_learned_potential": {"lattice_angstrom": [[9.567, 5.524, 0.0], [-9.567, 5.524, 0.0], [0.0, 0.0, 44.732]], "sites_fractional": [["Ga", 0.002, 0.5034, 0.6294], ["Ga", 0.169, 0.8368, 0.6262], ["Ga", 0.9997, 0.9989, 0.63], ["Ga", 0.1681, 0.335, 0.6272], ["Ga", 0.3325, 0.6658, 0.6264], ["Ga", 0.3375, 0.1704, 0.6277], ["Ga", 0.4985, 0.4997, 0.6246], ["Ga", 0.6697, 0.8374, 0.6279], ["Ga", 0.5014, 0.0029, 0.6253], ["Ga", 0.6718, 0.3367, 0.6283], ["Ga", 0.8334, 0.667, 0.6273], ["Ga", 0.8346, 0.1671, 0.6269], ["N", 0.167, 0.6675, 0.6128], ["N", 0.3363, 0.0051, 0.6119], ["N", 0.167, 0.1663, 0.6146], ["N", 0.3313, 0.5004, 0.6117], ["N", 0.5007, 0.8335, 0.6135], ["N", 0.5042, 0.335, 0.6124], ["N", 0.6681, 0.67, 0.6127], ["N", 0.8365, 0.9999, 0.613], ["N", 0.6696, 0.1689, 0.6125], ["N", 0.8369, 0.5019, 0.6136], ["N", 0.9982, 0.8343, 0.6131], ["N", 0.0015, 0.3365, 0.6137], ["Ga", 0.1661, 0.6663, 0.5694], ["Ga", 0.3336, 0.0009, 0.5689], ["Ga", 0.1664, 0.1661, 0.57], ["Ga", 0.3326, 0.4999, 0.5686], ["Ga", 0.5003, 0.8331, 0.5693], ["Ga", 0.5007, 0.3329, 0.5692], ["Ga", 0.6675, 0.6677, 0.5693], ["Ga", 0.8342, 0.9997, 0.5696], ["Ga", 0.6674, 0.1675, 0.5692], ["Ga", 0.834, 0.5001, 0.5698], ["Ga", 0.9994, 0.8338, 0.5696], ["Ga", 0.0002, 0.3342, 0.5698], ["N", 0.0, 0.5, 0.5549], ["N", 0.1667, 0.8333, 0.5549], ["N", 0.0, 0.0, 0.5549], ["N", 0.1667, 0.3333, 0.5549], ["N", 0.3333, 0.6667, 0.5549], ["N", 0.3333, 0.1667, 0.5549], ["N", 0.5, 0.5, 0.5549], ["N", 0.6667, 0.8333, 0.5549], ["N", 0.5, 0.0, 0.5549], ["N", 0.6667, 0.3333, 0.5549], ["N", 0.8333, 0.6667, 0.5549], ["N", 0.8333, 0.1667, 0.5549], ["Ga", 0.0, 0.5, 0.5111], ["Ga", 0.1667, 0.8333, 0.5111], ["Ga", 0.0, 0.0, 0.5111], ["Ga", 0.1667, 0.3333, 0.5111], ["Ga", 0.3333, 0.6667, 0.5111], ["Ga", 0.3333, 0.1667, 0.5111], ["Ga", 0.5, 0.5, 0.5111], ["Ga", 0.6667, 0.8333, 0.5111], ["Ga", 0.5, 0.0, 0.5111], ["Ga", 0.6667, 0.3333, 0.5111], ["Ga", 0.8333, 0.6667, 0.5111], ["Ga", 0.8333, 0.1667, 0.5111], ["N", 0.1667, 0.6667, 0.4968], ["N", 0.3333, 1.0, 0.4968], ["N", 0.1667, 0.1667, 0.4968], ["N", 0.3333, 0.5, 0.4968], ["N", 0.5, 0.8333, 0.4968], ["N", 0.5, 0.3333, 0.4968], ["N", 0.6667, 0.6667, 0.4968], ["N", 0.8333, 1.0, 0.4968], ["N", 0.6667, 0.1667, 0.4968], ["N", 0.8333, 0.5, 0.4968], ["N", 0.0, 0.8333, 0.4968], ["N", 1.0, 0.3333, 0.4968], ["Ga", 0.1667, 0.6667, 0.4531], ["Ga", 0.3333, 1.0, 0.4531], ["Ga", 0.1667, 0.1667, 0.4531], ["Ga", 0.3333, 0.5, 0.4531], ["Ga", 0.5, 0.8333, 0.4531], ["Ga", 0.5, 0.3333, 0.4531], ["Ga", 0.6667, 0.6667, 0.4531], ["Ga", 0.8333, 1.0, 0.4531], ["Ga", 0.6667, 0.1667, 0.4531], ["Ga", 0.8333, 0.5, 0.4531], ["Ga", 0.0, 0.8333, 0.4531], ["Ga", 1.0, 0.3333, 0.4531], ["N", 0.0, 0.5, 0.4387], ["N", 0.1667, 0.8333, 0.4387], ["N", 0.0, 0.0, 0.4387], ["N", 0.1667, 0.3333, 0.4387], ["N", 0.3333, 0.6667, 0.4387], ["N", 0.3333, 0.1667, 0.4387], ["N", 0.5, 0.5, 0.4387], ["N", 0.6667, 0.8333, 0.4387], ["N", 0.5, 0.0, 0.4387], ["N", 0.6667, 0.3333, 0.4387], ["N", 0.8333, 0.6667, 0.4387], ["N", 0.8333, 0.1667, 0.4387], ["Ga", 0.0, 0.5, 0.395], ["Ga", 0.1667, 0.8333, 0.395], ["Ga", 0.0, 0.0, 0.395], ["Ga", 0.1667, 0.3333, 0.395], ["Ga", 0.3333, 0.6667, 0.395], ["Ga", 0.3333, 0.1667, 0.395], ["Ga", 0.5, 0.5, 0.395], ["Ga", 0.6667, 0.8333, 0.395], ["Ga", 0.5, 0.0, 0.395], ["Ga", 0.6667, 0.3333, 0.395], ["Ga", 0.8333, 0.6667, 0.395], ["Ga", 0.8333, 0.1667, 0.395], ["N", 0.1667, 0.6667, 0.3807], ["N", 0.3333, 1.0, 0.3807], ["N", 0.1667, 0.1667, 0.3807], ["N", 0.3333, 0.5, 0.3807], ["N", 0.5, 0.8333, 0.3807], ["N", 0.5, 0.3333, 0.3807], ["N", 0.6667, 0.6667, 0.3807], ["N", 0.8333, 1.0, 0.3807], ["N", 0.6667, 0.1667, 0.3807], ["N", 0.8333, 0.5, 0.3807], ["N", 0.0, 0.8333, 0.3807], ["N", 1.0, 0.3333, 0.3807], ["H", 0.3333, 1.0, 0.3579], ["H", 0.1667, 0.1667, 0.3579], ["H", 0.3333, 0.5, 0.3579], ["H", 0.5, 0.8333, 0.3579], ["H", 0.6667, 0.6667, 0.3579], ["H", 0.6667, 0.1667, 0.3579], ["H", 0.8333, 0.5, 0.3579], ["H", 0.0, 0.8333, 0.3579], ["H", 1.0, 0.3333, 0.3579], ["Ga", 0.9973, 0.4954, 0.998], ["Ga", 0.1687, 0.8347, 0.9982], ["Ga", 0.0031, 0.0013, 0.9995], ["Ga", 0.1575, 0.3241, 0.0017], ["Ga", 0.3344, 0.6704, 0.0034], ["Ga", 0.3354, 0.1672, 0.9986], ["Ga", 0.4964, 0.4966, 0.0034], ["Ga", 0.6697, 0.8283, 0.0007], ["Ga", 0.5007, 0.0006, 0.0006], ["Ga", 0.6678, 0.34, 0.0007], ["Ga", 0.8376, 0.6672, 0.9993], ["Ga", 0.8291, 0.1645, 0.9979], ["N", 0.1633, 0.6659, 0.0133], ["N", 0.3336, 0.0, 0.0138], ["N", 0.1692, 0.1653, 0.0145], ["N", 0.3253, 0.4965, 0.0151], ["N", 0.5058, 0.8357, 0.0151], ["N", 0.4966, 0.33, 0.0158], ["N", 0.6679, 0.6624, 0.0147], ["N", 0.8342, 0.9995, 0.0131], ["N", 0.6658, 0.1694, 0.0135], ["N", 0.8381, 0.5032, 0.0145], ["N", 0.003, 0.8351, 0.0142], ["N", 0.9947, 0.3291, 0.0144], ["Ga", 0.1648, 0.6665, 0.0575], ["Ga", 0.3329, 0.0, 0.0575], ["Ga", 0.1675, 0.1662, 0.058], ["Ga", 0.3317, 0.499, 0.0587], ["Ga", 0.5015, 0.8343, 0.0585], ["Ga", 0.4992, 0.3318, 0.0586], ["Ga", 0.6678, 0.6664, 0.0583], ["Ga", 0.8341, 0.0007, 0.0573], ["Ga", 0.667, 0.1673, 0.0575], ["Ga", 0.8345, 0.501, 0.0578], ["Ga", 0.0008, 0.8337, 0.0575], ["Ga", 0.9988, 0.333, 0.0578], ["N", 0.0, 0.5, 0.0724], ["N", 0.1667, 0.8333, 0.0724], ["N", 0.0, 0.0, 0.0724], ["N", 0.1667, 0.3333, 0.0724], ["N", 0.3333, 0.6667, 0.0724], ["N", 0.3333, 0.1667, 0.0724], ["N", 0.5, 0.5, 0.0724], ["N", 0.6667, 0.8333, 0.0724], ["N", 0.5, 0.0, 0.0724], ["N", 0.6667, 0.3333, 0.0724], ["N", 0.8333, 0.6667, 0.0724], ["N", 0.8333, 0.1667, 0.0724], ["Ga", 0.0, 0.5, 0.1161], ["Ga", 0.1667, 0.8333, 0.1161], ["Ga", 0.0, 0.0, 0.1161], ["Ga", 0.1667, 0.3333, 0.1161], ["Ga", 0.3333, 0.6667, 0.1161], ["Ga", 0.3333, 0.1667, 0.1161], ["Ga", 0.5, 0.5, 0.1161], ["Ga", 0.6667, 0.8333, 0.1161], ["Ga", 0.5, 0.0, 0.1161], ["Ga", 0.6667, 0.3333, 0.1161], ["Ga", 0.8333, 0.6667, 0.1161], ["Ga", 0.8333, 0.1667, 0.1161], ["N", 0.1667, 0.6667, 0.1304], ["N", 0.3333, 1.0, 0.1304], ["N", 0.1667, 0.1667, 0.1304], ["N", 0.3333, 0.5, 0.1304], ["N", 0.5, 0.8333, 0.1304], ["N", 0.5, 0.3333, 0.1304], ["N", 0.6667, 0.6667, 0.1304], ["N", 0.8333, 1.0, 0.1304], ["N", 0.6667, 0.1667, 0.1304], ["N", 0.8333, 0.5, 0.1304], ["N", 0.0, 0.8333, 0.1304], ["N", 1.0, 0.3333, 0.1304], ["Ga", 0.1667, 0.6667, 0.1742], ["Ga", 0.3333, 1.0, 0.1742], ["Ga", 0.1667, 0.1667, 0.1742], ["Ga", 0.3333, 0.5, 0.1742], ["Ga", 0.5, 0.8333, 0.1742], ["Ga", 0.5, 0.3333, 0.1742], ["Ga", 0.6667, 0.6667, 0.1742], ["Ga", 0.8333, 1.0, 0.1742], ["Ga", 0.6667, 0.1667, 0.1742], ["Ga", 0.8333, 0.5, 0.1742], ["Ga", 0.0, 0.8333, 0.1742], ["Ga", 1.0, 0.3333, 0.1742], ["N", 0.0, 0.5, 0.1885], ["N", 0.1667, 0.8333, 0.1885], ["N", 0.0, 0.0, 0.1885], ["N", 0.1667, 0.3333, 0.1885], ["N", 0.3333, 0.6667, 0.1885], ["N", 0.3333, 0.1667, 0.1885], ["N", 0.5, 0.5, 0.1885], ["N", 0.6667, 0.8333, 0.1885], ["N", 0.5, 0.0, 0.1885], ["N", 0.6667, 0.3333, 0.1885], ["N", 0.8333, 0.6667, 0.1885], ["N", 0.8333, 0.1667, 0.1885], ["Ga", 0.0, 0.5, 0.2322], ["Ga", 0.1667, 0.8333, 0.2322], ["Ga", 0.0, 0.0, 0.2322], ["Ga", 0.1667, 0.3333, 0.2322], ["Ga", 0.3333, 0.6667, 0.2322], ["Ga", 0.3333, 0.1667, 0.2322], ["Ga", 0.5, 0.5, 0.2322], ["Ga", 0.6667, 0.8333, 0.2322], ["Ga", 0.5, 0.0, 0.2322], ["Ga", 0.6667, 0.3333, 0.2322], ["Ga", 0.8333, 0.6667, 0.2322], ["Ga", 0.8333, 0.1667, 0.2322], ["N", 0.1667, 0.6667, 0.2466], ["N", 0.3333, 1.0, 0.2466], ["N", 0.1667, 0.1667, 0.2466], ["N", 0.3333, 0.5, 0.2466], ["N", 0.5, 0.8333, 0.2466], ["N", 0.5, 0.3333, 0.2466], ["N", 0.6667, 0.6667, 0.2466], ["N", 0.8333, 1.0, 0.2466], ["N", 0.6667, 0.1667, 0.2466], ["N", 0.8333, 0.5, 0.2466], ["N", 0.0, 0.8333, 0.2466], ["N", 1.0, 0.3333, 0.2466], ["H", 0.3333, 1.0, 0.2694], ["H", 0.1667, 0.1667, 0.2694], ["H", 0.3333, 0.5, 0.2694], ["H", 0.5, 0.8333, 0.2694], ["H", 0.6667, 0.6667, 0.2694], ["H", 0.6667, 0.1667, 0.2694], ["H", 0.8333, 0.5, 0.2694], ["H", 0.0, 0.8333, 0.2694], ["H", 1.0, 0.3333, 0.2694], ["O", 0.9613, 0.1253, 0.9038], ["O", 0.8937, 0.8355, 0.9119], ["O", 0.0057, 0.9952, 0.6728], ["Zr", 0.0389, 0.7224, 0.8429], ["Al", 0.6259, 0.2023, 0.8839], ["Zr", 0.1414, 0.1651, 0.9239], ["O", 0.4637, 0.8872, 0.8163], ["O", 0.4951, 0.6647, 0.7191], ["Zr", 0.9606, 0.8138, 0.7564], ["O", 0.0169, 0.509, 0.6718], ["O", 0.829, 0.6009, 0.7502], ["O", 0.9852, 0.285, 0.7761], ["Al", 0.5141, 0.176, 0.6811], ["Al", 0.5764, 0.2874, 0.8189], ["O", 0.183, 0.8947, 0.7666], ["O", 0.1443, 0.189, 0.8127], ["O", 0.6714, 0.3205, 0.6693], ["Zr", 0.66, 0.0339, 0.8218], ["O", 0.9038, 0.4202, 0.8182], ["O", 0.3519, 0.1753, 0.9562], ["O", 0.6027, 0.0534, 0.8636], ["O", 0.0076, 0.5448, 0.8684], ["O", 0.4014, 0.6363, 0.9104], ["O", 0.824, 0.5935, 0.8481], ["Zr", 0.3598, 0.0183, 0.928], ["O", 0.9346, 0.447, 0.7308], ["O", 0.0092, 0.8926, 0.8586], ["Al", 0.0253, 0.8626, 0.9407], ["Al", 0.0939, 0.9092, 0.6896], ["Al", 0.3443, 0.5362, 0.7455], ["O", 0.4894, 0.5144, 0.6647], ["O", 0.8398, 0.1409, 0.6667], ["O", 0.314, 0.8471, 0.7198], ["Zr", 0.9277, 0.3115, 0.9285], ["O", 0.133, 0.3003, 0.9586], ["O", 0.6643, 0.8024, 0.959], ["Zr", 0.2943, 0.4878, 0.9417], ["Zr", 0.4482, 0.8398, 0.6949], ["Al", 0.1707, 0.5047, 0.6838], ["O", 0.856, 0.057, 0.8342], ["O", 0.865, 0.7164, 0.9591], ["O", 0.0353, 0.0141, 0.9585], ["Zr", 0.5257, 0.3782, 0.9339], ["Zr", 0.2027, 0.5847, 0.8767], ["Al", 0.7431, 0.7318, 0.9341], ["O", 0.7096, 0.7712, 0.8476], ["O", 0.161, 0.9884, 0.9125], ["O", 0.4848, 0.4922, 0.8489], ["O", 0.9824, 0.463, 0.9576], ["O", 0.1829, 0.4716, 0.7224], ["O", 0.3669, 0.1974, 0.6694], ["O", 0.7206, 0.0074, 0.7786], ["O", 0.209, 0.0457, 0.7151], ["Zr", 0.6378, 0.1239, 0.7511], ["Zr", 0.8379, 0.0349, 0.7], ["O", 0.9398, 0.7024, 0.799], ["O", 0.6693, 0.8461, 0.9013], ["Zr", 0.6341, 0.7998, 0.756], ["O", 0.8111, 0.647, 0.6688], ["O", 0.3531, 0.678, 0.9621], ["O", 0.3977, 0.2299, 0.8232], ["O", 0.499, 0.1317, 0.7187], ["Zr", 0.2421, 0.0818, 0.794], ["Zr", 0.8796, 0.4827, 0.7753], ["O", 0.4111, 0.717, 0.7646], ["Zr", 0.7313, 0.6517, 0.8136], ["Zr", 0.2922, 0.319, 0.8443], ["Zr", 0.5135, 0.8289, 0.9353], ["Al", 0.3305, 0.0076, 0.7364], ["O", 0.2288, 0.9417, 0.8298], ["O", 0.4839, 0.9752, 0.9593], ["O", 0.7988, 0.8414, 0.7276], ["O", 0.1015, 0.5908, 0.7744], ["O", 0.1955, 0.1692, 0.8737], ["O", 0.581, 0.5972, 0.7721], ["Zr", 0.2985, 0.7911, 0.7829], ["Zr", 0.1248, 0.4632, 0.8046], ["O", 0.1841, 0.3573, 0.6689], ["O", 0.6487, 0.319, 0.8545], ["O", 0.4554, 0.4789, 0.9633], ["O", 0.8161, 0.1634, 0.9571], ["O", 0.3282, 0.3505, 0.9153], ["O", 0.8093, 0.311, 0.892], ["Zr", 0.5443, 0.655, 0.8764], ["O", 0.6258, 0.5785, 0.913], ["O", 0.1906, 0.7797, 0.8779], ["O", 0.3708, 0.3874, 0.7303], ["O", 0.3862, 0.1989, 0.7645], ["O", 0.6687, 0.8388, 0.6703], ["O", 0.052, 0.0225, 0.77], ["O", 0.6912, 0.3264, 0.7541], ["O", 0.428, 0.8975, 0.906], ["Zr", 0.2363, 0.2438, 0.7013], ["O", 0.9975, 0.7624, 0.7138], ["O", 0.6187, 0.9419, 0.7231], ["O", 0.5408, 0.2108, 0.9162], ["O", 0.1319, 0.4426, 0.9102], ["O", 0.6616, 0.3988, 0.9631], ["O", 0.6611, 0.4456, 0.7986], ["Al", 0.1902, 0.0047, 0.8704], ["O", 0.2719, 0.462, 0.7819], ["Zr", 0.9431, 0.0897, 0.7925], ["Zr", 0.5558, 0.4097, 0.7533], ["Al", 0.0007, 0.3219, 0.7347], ["O", 0.1885, 0.4333, 0.8471], ["O", 0.4374, 0.9879, 0.7665], ["Zr", 0.3819, 0.8954, 0.8583], ["O", 0.0454, 0.1904, 0.7183], ["O", 0.8037, 0.8308, 0.7868], ["O", 0.1977, 0.6787, 0.8248], ["O", 0.318, 0.6598, 0.669], ["O", 0.1779, 0.8586, 0.6654], ["O", 0.6487, 0.4906, 0.713], ["O", 0.173, 0.8558, 0.9567], ["Al", 0.8363, 0.4325, 0.856], ["Zr", 0.8627, 0.9408, 0.8777], ["O", 0.3682, 0.0577, 0.8787], ["Zr", 0.6324, 0.646, 0.6895], ["Zr", 0.8616, 0.546, 0.7038], ["O", 0.6366, 0.18, 0.8025], ["O", 0.4977, 0.0116, 0.6671], ["O", 0.8223, 0.1783, 0.7281], ["O", 0.4065, 0.7165, 0.8608]]}, "structure_after_r2scan": {"lattice_angstrom": [[9.567, 5.524, 0.0], [-9.567, 5.524, 0.0], [0.0, 0.0, 44.732]], "sites_fractional": [["Ga", 0.0003, 0.5017, 0.6292], ["Ga", 0.1674, 0.8348, 0.6264], ["Ga", 0.9992, 0.9976, 0.6298], ["Ga", 0.1663, 0.3337, 0.6266], ["Ga", 0.3305, 0.664, 0.6265], ["Ga", 0.3365, 0.1692, 0.6271], ["Ga", 0.4977, 0.4989, 0.6242], ["Ga", 0.6697, 0.8357, 0.6279], ["Ga", 0.4999, 0.0002, 0.6258], ["Ga", 0.6697, 0.3339, 0.628], ["Ga", 0.8319, 0.6653, 0.6272], ["Ga", 0.8333, 0.1651, 0.6272], ["N", 0.1654, 0.6659, 0.6128], ["N", 0.335, 0.0027, 0.6121], ["N", 0.1661, 0.1653, 0.6144], ["N", 0.3301, 0.4994, 0.6116], ["N", 0.4998, 0.8317, 0.6139], ["N", 0.503, 0.334, 0.6122], ["N", 0.6675, 0.6688, 0.6125], ["N", 0.8361, 0.999, 0.6131], ["N", 0.6679, 0.1658, 0.6126], ["N", 0.8354, 0.5001, 0.6137], ["N", 0.9974, 0.833, 0.6132], ["N", 0.9993, 0.3347, 0.6136], ["Ga", 0.1659, 0.6662, 0.5694], ["Ga", 0.3335, 0.0005, 0.569], ["Ga", 0.1662, 0.1659, 0.5699], ["Ga", 0.3325, 0.5, 0.5686], ["Ga", 0.5002, 0.833, 0.5695], ["Ga", 0.5007, 0.333, 0.569], ["Ga", 0.6676, 0.6678, 0.5691], ["Ga", 0.8342, 0.9997, 0.5696], ["Ga", 0.6671, 0.1669, 0.5693], ["Ga", 0.8339, 0.5, 0.5697], ["Ga", 0.9993, 0.8337, 0.5697], ["Ga", 0.9997, 0.334, 0.5697], ["N", 0.0, 0.5, 0.5549], ["N", 0.1667, 0.8333, 0.5549], ["N", 0.0, 0.0, 0.5549], ["N", 0.1667, 0.3333, 0.5549], ["N", 0.3333, 0.6667, 0.5549], ["N", 0.3333, 0.1667, 0.5549], ["N", 0.5, 0.5, 0.5549], ["N", 0.6667, 0.8333, 0.5549], ["N", 0.5, 0.0, 0.5549], ["N", 0.6667, 0.3333, 0.5549], ["N", 0.8333, 0.6667, 0.5549], ["N", 0.8333, 0.1667, 0.5549], ["Ga", 0.0, 0.5, 0.5111], ["Ga", 0.1667, 0.8333, 0.5111], ["Ga", 0.0, 0.0, 0.5111], ["Ga", 0.1667, 0.3333, 0.5111], ["Ga", 0.3333, 0.6667, 0.5111], ["Ga", 0.3333, 0.1667, 0.5111], ["Ga", 0.5, 0.5, 0.5111], ["Ga", 0.6667, 0.8333, 0.5111], ["Ga", 0.5, 0.0, 0.5111], ["Ga", 0.6667, 0.3333, 0.5111], ["Ga", 0.8333, 0.6667, 0.5111], ["Ga", 0.8333, 0.1667, 0.5111], ["N", 0.1667, 0.6667, 0.4968], ["N", 0.3333, 1.0, 0.4968], ["N", 0.1667, 0.1667, 0.4968], ["N", 0.3333, 0.5, 0.4968], ["N", 0.5, 0.8333, 0.4968], ["N", 0.5, 0.3333, 0.4968], ["N", 0.6667, 0.6667, 0.4968], ["N", 0.8333, 1.0, 0.4968], ["N", 0.6667, 0.1667, 0.4968], ["N", 0.8333, 0.5, 0.4968], ["N", 0.0, 0.8333, 0.4968], ["N", 1.0, 0.3333, 0.4968], ["Ga", 0.1667, 0.6667, 0.4531], ["Ga", 0.3333, 1.0, 0.4531], ["Ga", 0.1667, 0.1667, 0.4531], ["Ga", 0.3333, 0.5, 0.4531], ["Ga", 0.5, 0.8333, 0.4531], ["Ga", 0.5, 0.3333, 0.4531], ["Ga", 0.6667, 0.6667, 0.4531], ["Ga", 0.8333, 1.0, 0.4531], ["Ga", 0.6667, 0.1667, 0.4531], ["Ga", 0.8333, 0.5, 0.4531], ["Ga", 0.0, 0.8333, 0.4531], ["Ga", 1.0, 0.3333, 0.4531], ["N", 0.0, 0.5, 0.4387], ["N", 0.1667, 0.8333, 0.4387], ["N", 0.0, 0.0, 0.4387], ["N", 0.1667, 0.3333, 0.4387], ["N", 0.3333, 0.6667, 0.4387], ["N", 0.3333, 0.1667, 0.4387], ["N", 0.5, 0.5, 0.4387], ["N", 0.6667, 0.8333, 0.4387], ["N", 0.5, 0.0, 0.4387], ["N", 0.6667, 0.3333, 0.4387], ["N", 0.8333, 0.6667, 0.4387], ["N", 0.8333, 0.1667, 0.4387], ["Ga", 0.0, 0.5, 0.395], ["Ga", 0.1667, 0.8333, 0.395], ["Ga", 0.0, 0.0, 0.395], ["Ga", 0.1667, 0.3333, 0.395], ["Ga", 0.3333, 0.6667, 0.395], ["Ga", 0.3333, 0.1667, 0.395], ["Ga", 0.5, 0.5, 0.395], ["Ga", 0.6667, 0.8333, 0.395], ["Ga", 0.5, 0.0, 0.395], ["Ga", 0.6667, 0.3333, 0.395], ["Ga", 0.8333, 0.6667, 0.395], ["Ga", 0.8333, 0.1667, 0.395], ["N", 0.1667, 0.6667, 0.3807], ["N", 0.3333, 1.0, 0.3807], ["N", 0.1667, 0.1667, 0.3807], ["N", 0.3333, 0.5, 0.3807], ["N", 0.5, 0.8333, 0.3807], ["N", 0.5, 0.3333, 0.3807], ["N", 0.6667, 0.6667, 0.3807], ["N", 0.8333, 1.0, 0.3807], ["N", 0.6667, 0.1667, 0.3807], ["N", 0.8333, 0.5, 0.3807], ["N", 0.0, 0.8333, 0.3807], ["N", 1.0, 0.3333, 0.3807], ["H", 0.3333, 1.0, 0.3579], ["H", 0.1667, 0.1667, 0.3579], ["H", 0.3333, 0.5, 0.3579], ["H", 0.5, 0.8333, 0.3579], ["H", 0.6667, 0.6667, 0.3579], ["H", 0.6667, 0.1667, 0.3579], ["H", 0.8333, 0.5, 0.3579], ["H", 0.0, 0.8333, 0.3579], ["H", 1.0, 0.3333, 0.3579], ["Ga", 0.9969, 0.4963, 0.998], ["Ga", 0.1681, 0.8354, 0.9979], ["Ga", 0.0038, 0.0021, 0.9993], ["Ga", 0.1578, 0.3245, 0.0019], ["Ga", 0.3342, 0.6706, 0.0035], ["Ga", 0.336, 0.1679, 0.9985], ["Ga", 0.4966, 0.4973, 0.0035], ["Ga", 0.6697, 0.8292, 0.0008], ["Ga", 0.5003, 0.0009, 0.0006], ["Ga", 0.6684, 0.3409, 0.0007], ["Ga", 0.8368, 0.6685, 0.9991], ["Ga", 0.8299, 0.1654, 0.9978], ["N", 0.1634, 0.6668, 0.0132], ["N", 0.3332, 0.0003, 0.0137], ["N", 0.1697, 0.1659, 0.0144], ["N", 0.3257, 0.497, 0.0152], ["N", 0.5055, 0.8362, 0.0151], ["N", 0.4972, 0.3307, 0.0157], ["N", 0.6677, 0.6633, 0.0148], ["N", 0.835, 0.0005, 0.013], ["N", 0.6663, 0.1699, 0.0133], ["N", 0.8381, 0.5046, 0.0144], ["N", 0.003, 0.8358, 0.0141], ["N", 0.9951, 0.33, 0.0143], ["Ga", 0.1646, 0.6667, 0.0574], ["Ga", 0.3327, 0.0, 0.0575], ["Ga", 0.1676, 0.1662, 0.058], ["Ga", 0.3316, 0.499, 0.0587], ["Ga", 0.5015, 0.8345, 0.0585], ["Ga", 0.4993, 0.3318, 0.0585], ["Ga", 0.6679, 0.6665, 0.0583], ["Ga", 0.8342, 0.0009, 0.0573], ["Ga", 0.667, 0.1674, 0.0574], ["Ga", 0.8345, 0.5013, 0.0577], ["Ga", 0.0007, 0.8337, 0.0575], ["Ga", 0.9987, 0.3331, 0.0578], ["N", 0.0, 0.5, 0.0724], ["N", 0.1667, 0.8333, 0.0724], ["N", 0.0, 0.0, 0.0724], ["N", 0.1667, 0.3333, 0.0724], ["N", 0.3333, 0.6667, 0.0724], ["N", 0.3333, 0.1667, 0.0724], ["N", 0.5, 0.5, 0.0724], ["N", 0.6667, 0.8333, 0.0724], ["N", 0.5, 0.0, 0.0724], ["N", 0.6667, 0.3333, 0.0724], ["N", 0.8333, 0.6667, 0.0724], ["N", 0.8333, 0.1667, 0.0724], ["Ga", 0.0, 0.5, 0.1161], ["Ga", 0.1667, 0.8333, 0.1161], ["Ga", 0.0, 0.0, 0.1161], ["Ga", 0.1667, 0.3333, 0.1161], ["Ga", 0.3333, 0.6667, 0.1161], ["Ga", 0.3333, 0.1667, 0.1161], ["Ga", 0.5, 0.5, 0.1161], ["Ga", 0.6667, 0.8333, 0.1161], ["Ga", 0.5, 0.0, 0.1161], ["Ga", 0.6667, 0.3333, 0.1161], ["Ga", 0.8333, 0.6667, 0.1161], ["Ga", 0.8333, 0.1667, 0.1161], ["N", 0.1667, 0.6667, 0.1304], ["N", 0.3333, 1.0, 0.1304], ["N", 0.1667, 0.1667, 0.1304], ["N", 0.3333, 0.5, 0.1304], ["N", 0.5, 0.8333, 0.1304], ["N", 0.5, 0.3333, 0.1304], ["N", 0.6667, 0.6667, 0.1304], ["N", 0.8333, 1.0, 0.1304], ["N", 0.6667, 0.1667, 0.1304], ["N", 0.8333, 0.5, 0.1304], ["N", 0.0, 0.8333, 0.1304], ["N", 1.0, 0.3333, 0.1304], ["Ga", 0.1667, 0.6667, 0.1742], ["Ga", 0.3333, 1.0, 0.1742], ["Ga", 0.1667, 0.1667, 0.1742], ["Ga", 0.3333, 0.5, 0.1742], ["Ga", 0.5, 0.8333, 0.1742], ["Ga", 0.5, 0.3333, 0.1742], ["Ga", 0.6667, 0.6667, 0.1742], ["Ga", 0.8333, 1.0, 0.1742], ["Ga", 0.6667, 0.1667, 0.1742], ["Ga", 0.8333, 0.5, 0.1742], ["Ga", 0.0, 0.8333, 0.1742], ["Ga", 1.0, 0.3333, 0.1742], ["N", 0.0, 0.5, 0.1885], ["N", 0.1667, 0.8333, 0.1885], ["N", 0.0, 0.0, 0.1885], ["N", 0.1667, 0.3333, 0.1885], ["N", 0.3333, 0.6667, 0.1885], ["N", 0.3333, 0.1667, 0.1885], ["N", 0.5, 0.5, 0.1885], ["N", 0.6667, 0.8333, 0.1885], ["N", 0.5, 0.0, 0.1885], ["N", 0.6667, 0.3333, 0.1885], ["N", 0.8333, 0.6667, 0.1885], ["N", 0.8333, 0.1667, 0.1885], ["Ga", 0.0, 0.5, 0.2322], ["Ga", 0.1667, 0.8333, 0.2322], ["Ga", 0.0, 0.0, 0.2322], ["Ga", 0.1667, 0.3333, 0.2322], ["Ga", 0.3333, 0.6667, 0.2322], ["Ga", 0.3333, 0.1667, 0.2322], ["Ga", 0.5, 0.5, 0.2322], ["Ga", 0.6667, 0.8333, 0.2322], ["Ga", 0.5, 0.0, 0.2322], ["Ga", 0.6667, 0.3333, 0.2322], ["Ga", 0.8333, 0.6667, 0.2322], ["Ga", 0.8333, 0.1667, 0.2322], ["N", 0.1667, 0.6667, 0.2466], ["N", 0.3333, 1.0, 0.2466], ["N", 0.1667, 0.1667, 0.2466], ["N", 0.3333, 0.5, 0.2466], ["N", 0.5, 0.8333, 0.2466], ["N", 0.5, 0.3333, 0.2466], ["N", 0.6667, 0.6667, 0.2466], ["N", 0.8333, 1.0, 0.2466], ["N", 0.6667, 0.1667, 0.2466], ["N", 0.8333, 0.5, 0.2466], ["N", 0.0, 0.8333, 0.2466], ["N", 1.0, 0.3333, 0.2466], ["H", 0.3333, 1.0, 0.2694], ["H", 0.1667, 0.1667, 0.2694], ["H", 0.3333, 0.5, 0.2694], ["H", 0.5, 0.8333, 0.2694], ["H", 0.6667, 0.6667, 0.2694], ["H", 0.6667, 0.1667, 0.2694], ["H", 0.8333, 0.5, 0.2694], ["H", 0.0, 0.8333, 0.2694], ["H", 1.0, 0.3333, 0.2694], ["O", 0.9652, 0.1254, 0.9031], ["O", 0.8939, 0.8356, 0.9116], ["O", 0.0087, 0.9956, 0.6727], ["Zr", 0.0371, 0.7197, 0.8433], ["Al", 0.6175, 0.1971, 0.8829], ["Zr", 0.143, 0.1673, 0.9238], ["O", 0.4561, 0.8846, 0.8156], ["O", 0.483, 0.6664, 0.716], ["Zr", 0.9404, 0.7981, 0.7575], ["O", 0.0117, 0.5037, 0.6717], ["O", 0.8191, 0.5889, 0.7497], ["O", 0.9807, 0.2945, 0.7758], ["Al", 0.5086, 0.1706, 0.681], ["Al", 0.5736, 0.2807, 0.8175], ["O", 0.1728, 0.8911, 0.7673], ["O", 0.1445, 0.1953, 0.8117], ["O", 0.6659, 0.3135, 0.6687], ["Zr", 0.654, 0.0236, 0.8214], ["O", 0.9009, 0.4183, 0.8184], ["O", 0.3528, 0.1756, 0.9563], ["O", 0.5997, 0.049, 0.863], ["O", 0.009, 0.5398, 0.8681], ["O", 0.398, 0.635, 0.9103], ["O", 0.8235, 0.589, 0.8511], ["Zr", 0.3587, 0.0182, 0.9278], ["O", 0.9306, 0.4427, 0.7304], ["O", 0.0101, 0.8958, 0.859], ["Al", 0.0235, 0.8631, 0.9403], ["Al", 0.087, 0.8995, 0.69], ["Al", 0.3484, 0.523, 0.7458], ["O", 0.4876, 0.5136, 0.6642], ["O", 0.8361, 0.1367, 0.6671], ["O", 0.3064, 0.8447, 0.7217], ["Zr", 0.9251, 0.3146, 0.9284], ["O", 0.1358, 0.3016, 0.959], ["O", 0.661, 0.8032, 0.9593], ["Zr", 0.2959, 0.4866, 0.9418], ["Zr", 0.4348, 0.8304, 0.6961], ["Al", 0.1662, 0.4988, 0.6841], ["O", 0.8552, 0.0587, 0.8339], ["O", 0.8619, 0.7193, 0.9589], ["O", 0.0369, 0.0158, 0.9583], ["Zr", 0.5278, 0.3788, 0.934], ["Zr", 0.2034, 0.5838, 0.8776], ["Al", 0.7409, 0.7364, 0.9335], ["O", 0.7118, 0.7751, 0.8493], ["O", 0.1625, 0.9929, 0.9116], ["O", 0.5015, 0.5051, 0.8454], ["O", 0.9799, 0.4647, 0.9575], ["O", 0.1792, 0.4651, 0.7226], ["O", 0.3606, 0.1889, 0.6688], ["O", 0.7218, 0.9989, 0.7787], ["O", 0.1996, 0.0366, 0.715], ["Zr", 0.6345, 0.1171, 0.7511], ["Zr", 0.8297, 0.0284, 0.7003], ["O", 0.9308, 0.6918, 0.8004], ["O", 0.6684, 0.8421, 0.9026], ["Zr", 0.6192, 0.7847, 0.7552], ["O", 0.8086, 0.645, 0.6686], ["O", 0.3505, 0.6752, 0.9623], ["O", 0.3949, 0.2257, 0.8212], ["O", 0.4942, 0.1352, 0.7191], ["Zr", 0.2274, 0.0715, 0.7944], ["Zr", 0.8745, 0.4762, 0.775], ["O", 0.4055, 0.7111, 0.7647], ["Zr", 0.7179, 0.6314, 0.8187], ["Zr", 0.2998, 0.3265, 0.8414], ["Zr", 0.5097, 0.8278, 0.9356], ["Al", 0.3254, 0.0129, 0.7377], ["O", 0.2241, 0.9422, 0.8311], ["O", 0.4819, 0.9746, 0.9594], ["O", 0.7886, 0.8312, 0.7275], ["O", 0.0971, 0.5906, 0.774], ["O", 0.2066, 0.18, 0.8715], ["O", 0.5303, 0.5617, 0.7618], ["Zr", 0.2927, 0.7891, 0.7809], ["Zr", 0.1249, 0.4704, 0.805], ["O", 0.1753, 0.3509, 0.6684], ["O", 0.6455, 0.315, 0.8533], ["O", 0.4575, 0.4791, 0.9634], ["O", 0.8196, 0.1652, 0.9569], ["O", 0.3308, 0.3511, 0.9154], ["O", 0.8032, 0.3071, 0.8915], ["Zr", 0.5442, 0.6576, 0.8768], ["O", 0.6241, 0.5788, 0.9129], ["O", 0.1903, 0.7752, 0.8784], ["O", 0.3571, 0.3672, 0.7268], ["O", 0.364, 0.1784, 0.7628], ["O", 0.6731, 0.8356, 0.67], ["O", 0.0223, 0.0002, 0.7745], ["O", 0.6858, 0.3178, 0.7544], ["O", 0.4282, 0.8982, 0.906], ["Zr", 0.2199, 0.2269, 0.6991], ["O", 0.9888, 0.7563, 0.7146], ["O", 0.6115, 0.9373, 0.7232], ["O", 0.5394, 0.2106, 0.9159], ["O", 0.1304, 0.4391, 0.9107], ["O", 0.6637, 0.397, 0.9627], ["O", 0.6477, 0.4398, 0.7974], ["Al", 0.1939, 0.0126, 0.8694], ["O", 0.2635, 0.4541, 0.7822], ["Zr", 0.9449, 0.1069, 0.793], ["Zr", 0.5417, 0.3903, 0.7498], ["Al", 0.9974, 0.3198, 0.7342], ["O", 0.1975, 0.4406, 0.8468], ["O", 0.434, 0.9864, 0.7664], ["Zr", 0.3781, 0.8922, 0.8578], ["O", 0.036, 0.1811, 0.7193], ["O", 0.7582, 0.7738, 0.7858], ["O", 0.1962, 0.6828, 0.8242], ["O", 0.3098, 0.655, 0.6688], ["O", 0.1693, 0.8462, 0.6659], ["O", 0.6447, 0.4809, 0.7112], ["O", 0.1715, 0.8567, 0.9562], ["Al", 0.8352, 0.4257, 0.8566], ["Zr", 0.8644, 0.9417, 0.8773], ["O", 0.37, 0.058, 0.8784], ["Zr", 0.6283, 0.6419, 0.6895], ["Zr", 0.8591, 0.5413, 0.7031], ["O", 0.6361, 0.1734, 0.8021], ["O", 0.4916, 0.0048, 0.6678], ["O", 0.8175, 0.1743, 0.7283], ["O", 0.4075, 0.7171, 0.8606]]}, "definitions": "The barrier for holes is the channel's valence edge less the insulator's, and that for electrons is the insulator's conduction edge less the channel's. By our own rule, the glass's valence edge passes over one filled level for every 20 anions, which in oxides usually puts it 0.2 to 0.7 eV under the highest, and with nitrogen can put it further. Its conduction edge passes over up to as many empty levels that are spread over fewer than ten atoms.", "notes_on_the_results": {"known_limit": "Against 12 measured cases on GaN and SiC, ten of this method's conduction edges were within about 0.8 eV, as often high as low. MgO's was about 3 eV too low, and that of an oxide of Al and Ti 1.5 eV too high. So a change in the barrier for electrons between insulators was no better than predicting none. "}, "run_times": ["r²SCAN and HSE06 on the channel's crystal (4 atoms): 11 s on 16 vCPUs (Intel Xeon).", "melt, quench and vibrations of the glass with PET-MAD, 6 runs (114 atoms): 1,701 to 1,749 s each on 4 vCPUs (AMD EPYC).", "r²SCAN relaxation of the glass in the DFT code, 6 runs (114 atoms): 88 to 669 s each on 16 vCPUs (AMD EPYC).", "levels of the glass in the DFT code, once with HSE06 and twice with dielectric-dependent PBE0, 6 runs (114 atoms): 209 to 320 s each on 16 vCPUs (AMD EPYC).", "melt and quench of the insulator on the channel with PET-MAD, 10 runs (291 atoms): 603 to 2,010 s each on 16 vCPUs (AMD EPYC, Intel Xeon).", "r²SCAN relaxation of the stack in the DFT code, 10 runs (381 atoms): 273 to 712 s each on 16 vCPUs (AMD EPYC)."]}